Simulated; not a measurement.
{"material": "RhSi on ZnTe(001)", "family": "semiconductors under one contact", "design": {"semiconductor": "ZnTe", "face": "(001)", "contact": "RhSi"}, "name": "RhSi on ZnTe(001)", "semiconductor": "ZnTe", "semiconductor_face": "(001)", "contact": "RhSi", "contact_structure": "FeSi type", "contact_space_group": "P2_13", "spin": "none, so any magnetic order is left out", "terminating_element": null, "segregated_element": null, "method": "Periodic cells of alternating semiconductor and contact, each with two interfaces and its own orientation of the contact, which takes the strain. The learned potential PET-MAD chose each cell's endings and arrangement. Our DFT code then relaxed all but the semiconductor's middle in r²SCAN (PAW, 480 eV). A barrier joins r²SCAN's Fermi level to the bulk's HSE06 band edges through the electrostatic potential in that middle, with spin–orbit coupling in the valence edge. It and the interface energy are means of the cell's two interfaces. The interface energy is against the bulk semiconductor and the strained contact, whose strain energy is the learned potential's, at the chemical potentials given, which are in the middle of any range that is left free, and against the pure element for any added atoms. That with no reservoir has each cell at the potentials that favour it least, of those that the two crystals allow. A relaxation has settled once its forces are under 0.12 eV/Å and the next step promises under 0.03 eV, or once they are under 0.35 eV/Å and two steps have gained under 0.03 eV.", "check_against_measurements": {"summary": "The calculated electron barriers were compared with 84 published values, for cleanly laid metals and a few silicides on 16 semiconductors, and their difference between two semiconductors under one contact was 0.42 eV off (root mean square), or 0.38 eV without two partly finished cases. Diamond, SiC, GaN and ZnO were then set aside, as their barriers had been 0.6 to 1.2 eV off in separate checks of changing the contact, and on the other eleven it was 0.30 eV off, against 0.58 eV for predicting none, with barriers that were 0.16 eV too low on average, and nearly 0.4 eV on ZnS, ZnTe and CdTe. The difference between two contacts on one III–V crystal was worse than predicting none, and so was that between two nitrides or other such compounds on Si or Ge. On Ge, counting a later comparison, six of the seven contacts that were calculated under 0.35 eV measure 0.49 to 0.60. The ordered alloys, InAs, GaSb, AlSb, AlP, BP, BAs, BeTe, CdSe, the polar faces of CdS, compound contacts on any of these but Si and Ge, hole barriers, interface energies and the effect of changing the face are unchecked.", "properties": {"electron barrier": {"bar": "missed, with an error in a change of 0.42 eV, against a bar of 0.40 and 1.50 for predicting no change, once two partly finished cases are counted", "least_change_taken_as_resolved": "0.45 eV"}}, "failed": {"a barrier's change between two contacts on one III–V crystal": "an error in a change of 0.22 eV, against a bar of 0.40 and 0.17 for predicting no change", "a barrier's change between two nitrides or other such compounds on Si or Ge": "an error in a change of 0.36 eV, against a bar of 0.40 and 0.26 for predicting no change"}}, "notes": ["every interface is clean and at 0 K; the search lets the outer 3 to 4 Å of each crystal mix, which for a reactive metal can take up most or all of the contact, as that may be only 11 Å thick", "the search is short and can miss the lowest arrangement, and the barriers have no image lowering or band bending", "the k-mesh is shifted to leave out the zone's centre, so states at a band's very edge aren't sampled; a negative barrier means that the Fermi level lies in the band, and its size is rough", "VASP supplied the band edges' small steps from the k-mesh to the true extrema, and the spin–orbit shift"], "electron_barrier_eV": 1.42, "hole_barrier_eV": 0.54, "hse06_band_gap_eV": 1.96, "interface_energy_J_per_m2": 1.56, "interface_energy_with_no_reservoir_J_per_m2": 1.77, "values_are": "means over the cells", "cells_without_a_result": 0, "barrier_standard_error_eV": 0.19, "barrier_standard_error_is": "from the difference between a cell's two interfaces", "chemical_potentials_against_the_elements_eV": {"Zn": -0.57, "Te": -0.57, "Rh": -0.81, "Si": -0.81}, "cells": [{"contact_face": "(100)", "contact_strains_percent": [3.2, 3.2], "area_angstrom2": 93.5, "formula": "Rh43Si41Te40Zn38", "electron_barrier_eV": 1.37, "hole_barrier_eV": 0.59, "interface_energy_J_per_m2": 1.52, "k_mesh": [4, 4, 1], "largest_force_eV_per_angstrom": 0.055, "relaxation_settled": true, "thickest_mixed_layer_angstrom": 0.0, "contact_atoms": 84, "contact_atoms_over_3.6_angstrom_from_the_semiconductors": 57, "structure_from_the_learned_potential": {"lattice_angstrom": [[4.324, 8.647, 0.0], [-8.647, 4.324, 0.0], [2.396, 1.455, 36.489]], "species": ["Si", "Si", "Si", "Si", "Rh", "Rh", "Rh", "Rh", "Rh", "Rh", "Rh", "Si", "Rh", "Si", "Si", "Si", "Si", "Si", "Rh", "Si", "Si", "Rh", "Rh", "Rh", "Zn", "Zn", "Te", "Te", "Te", "Te", "Te", "Zn", "Zn", "Zn", "Zn", "Zn", "Te", "Te", "Te", "Te", "Te", "Zn", "Zn", "Zn", "Zn", "Zn", "Te", "Te", "Te", "Te", "Te", "Zn", "Zn", "Zn", "Zn", "Zn", "Te", "Te", "Te", "Te", "Te", "Zn", "Zn", "Zn", "Zn", "Zn", "Te", "Te", "Te", "Te", "Te", "Zn", "Zn", "Zn", "Zn", "Zn", "Te", "Te", "Te", "Te", "Te", "Zn", "Zn", "Zn", "Zn", "Zn", "Te", "Te", "Te", "Te", "Te", "Zn", "Zn", "Zn", "Zn", "Zn", "Te", "Te", "Te", "Te", "Te", "Zn", "Rh", "Rh", "Rh", "Si", "Rh", "Rh", "Rh", "Si", "Rh", "Si", "Si", "Si", "Si", "Si", "Si", "Si", "Rh", "Rh", "Rh", "Rh", "Rh", "Rh", "Rh", "Rh", "Si", "Si", "Si", "Si", "Si", "Si", "Si", "Si", "Rh", "Rh", "Rh", "Rh", "Rh", "Rh", "Rh", "Rh", "Si", "Si", "Si", "Si", "Si", "Si", "Si", "Si", "Rh", "Rh", "Rh", "Rh", "Rh", "Rh", "Rh", "Rh", "Si", "Si", "Si", "Si"], "cartesian_positions_angstrom": [[-1.955, 11.221, -14.723], [-4.07, 6.825, -14.691], [2.406, 9.019, -14.714], [0.268, 4.695, -14.678], [-0.039, 2.025, -14.759], [2.179, 6.363, -14.715], [-4.289, 4.159, -14.707], [-2.156, 8.52, -14.564], [-6.153, 6.222, -13.48], [-1.718, 4.056, -13.388], [0.468, 8.395, -13.411], [-1.278, 6.549, -13.355], [-3.951, 10.543, -13.374], [-5.793, 8.712, -13.266], [-8.064, 4.363, -13.212], [-3.713, 2.217, -13.153], [0.345, 2.931, -12.587], [-4.113, 5.146, -12.573], [-5.877, 3.421, -12.483], [2.547, 7.33, -12.501], [-1.802, 9.661, -12.477], [-1.486, 1.209, -12.49], [-3.819, 7.527, -12.45], [0.795, 5.443, -12.426], [-2.022, 5.998, -11.1], [-5.995, 6.656, -10.942], [2.321, 8.65, -10.099], [-2.212, 8.481, -10.067], [1.892, 4.597, -9.918], [-6.344, 4.269, -9.904], [-2.182, 3.912, -9.728], [0.112, 8.644, -8.546], [-8.573, 4.312, -8.492], [-4.434, 8.773, -8.503], [-4.286, 4.318, -8.285], [-0.094, 4.302, -8.247], [-0.009, 10.73, -6.874], [-4.338, 6.578, -6.92], [-4.316, 10.846, -6.894], [0.02, 2.09, -6.849], [-0.003, 6.548, -6.887], [2.162, 6.486, -5.35], [-2.162, 2.162, -5.35], [-2.162, 6.486, -5.35], [-2.162, 10.809, -5.35], [-6.486, 6.486, -5.35], [2.162, 8.647, -3.822], [-2.162, 4.324, -3.822], [-2.162, 8.647, -3.822], [-6.486, 4.324, -3.822], [-6.486, 8.647, -3.822], [-4.324, 8.647, -2.293], [0.0, 0.0, -2.293], [0.0, 4.324, -2.293], [0.0, 8.647, -2.293], [-4.324, 4.324, -2.293], [-4.324, 10.809, -0.764], [0.0, 2.162, -0.764], [0.0, 6.486, -0.764], [0.0, 10.809, -0.764], [-4.324, 6.486, -0.764], [-2.162, 6.486, 0.764], [-2.162, 10.809, 0.764], [-6.486, 6.486, 0.764], [2.162, 6.486, 0.764], [-2.162, 2.162, 0.764], [-2.162, 8.647, 2.293], [-6.486, 4.324, 2.293], [-6.486, 8.647, 2.293], [2.162, 8.647, 2.293], [-2.162, 4.324, 2.293], [0.0, 4.324, 3.822], [0.0, 8.647, 3.822], [-4.324, 4.324, 3.822], [-4.324, 8.647, 3.822], [-8.647, 4.324, 3.822], [0.0, 6.486, 5.35], [0.0, 10.809, 5.35], [-4.324, 6.486, 5.35], [-4.324, 10.809, 5.35], [0.0, 2.162, 5.35], [-6.488, 6.524, 6.792], [2.141, 6.484, 6.911], [-2.185, 2.117, 6.892], [-2.148, 6.561, 6.923], [-2.145, 10.748, 6.885], [-6.486, 4.381, 8.274], [-6.484, 8.586, 8.379], [-1.916, 8.68, 8.492], [-2.168, 4.292, 8.416], [2.189, 8.642, 8.519], [-4.189, 8.904, 9.708], [-0.02, 3.866, 9.901], [-4.339, 4.574, 9.849], [-4.192, 12.823, 9.952], [0.58, 8.653, 10.676], [-4.088, 6.792, 11.394], [-1.244, 11.471, 11.411], [0.13, 5.988, 11.403], [-4.756, 10.736, 11.445], [0.191, 1.883, 11.644], [-1.455, 8.148, 12.634], [-6.269, 7.394, 12.742], [-2.066, 5.489, 12.824], [0.321, 9.913, 12.835], [-3.488, 3.626, 12.873], [-1.321, 1.271, 13.952], [-3.693, 7.787, 13.959], [-5.979, 3.362, 13.989], [-3.519, 10.293, 13.935], [0.647, 5.582, 13.963], [1.117, 7.994, 13.924], [-1.094, 3.686, 14.01], [-5.721, 5.736, 14.092], [-5.971, 8.779, 14.64], [-8.114, 4.327, 14.732], [-1.716, 6.61, 14.896], [-3.846, 2.193, 14.998], [3.028, 7.086, 14.948], [-3.664, 4.944, 15.056], [-1.469, 9.303, 15.069], [0.825, 2.86, 15.107], [-1.895, 2.934, 16.217], [-6.284, 5.013, 16.274], [0.34, 7.277, 16.199], [-4.133, 9.402, 16.21], [2.34, 9.09, 16.188], [-2.094, 11.206, 16.311], [0.159, 4.814, 16.25], [-4.216, 6.962, 16.241], [0.487, 1.866, 17.211], [-3.829, 4.024, 17.225], [2.634, 6.216, 17.166], [-1.63, 8.322, 17.191], [0.253, 9.907, 17.302], [-4.102, 12.057, 17.34], [-1.895, 5.629, 17.263], [-6.199, 7.714, 17.367], [-1.435, 1.176, 18.458], [-5.734, 3.314, 18.503], [0.736, 5.525, 18.485], [-3.532, 7.701, 18.46], [0.867, 7.984, 18.586], [-3.463, 10.136, 18.585], [-1.35, 3.662, 18.574], [-5.654, 5.79, 18.585], [-3.832, 2.186, 19.501], [-8.166, 4.403, 19.486], [-1.634, 6.543, 19.474], [-6.001, 8.734, 19.473], [2.877, 7.132, 19.602], [-1.396, 9.282, 19.624], [0.672, 2.794, 19.575], [-3.574, 4.98, 19.558], [-1.962, 2.877, 20.756], [-6.206, 5.05, 20.772], [0.291, 7.226, 20.812], [-4.065, 9.39, 20.762], [2.295, 9.079, 20.886], [-2.025, 11.209, 20.902], [0.176, 4.742, 20.901], [-4.237, 6.907, 20.805]]}, "structure_relaxed_in_r2scan": {"lattice_angstrom": [[4.324, 8.647, 0.0], [-8.647, 4.324, 0.0], [2.467, 1.479, 36.444]], "species": ["Si", "Si", "Si", "Si", "Rh", "Rh", "Rh", "Rh", "Rh", "Rh", "Rh", "Si", "Rh", "Si", "Si", "Si", "Si", "Si", "Rh", "Si", "Si", "Rh", "Rh", "Rh", "Zn", "Zn", "Te", "Te", "Te", "Te", "Te", "Zn", "Zn", "Zn", "Zn", "Zn", "Te", "Te", "Te", "Te", "Te", "Zn", "Zn", "Zn", "Zn", "Zn", "Te", "Te", "Te", "Te", "Te", "Zn", "Zn", "Zn", "Zn", "Zn", "Te", "Te", "Te", "Te", "Te", "Zn", "Zn", "Zn", "Zn", "Zn", "Te", "Te", "Te", "Te", "Te", "Zn", "Zn", "Zn", "Zn", "Zn", "Te", "Te", "Te", "Te", "Te", "Zn", "Zn", "Zn", "Zn", "Zn", "Te", "Te", "Te", "Te", "Te", "Zn", "Zn", "Zn", "Zn", "Zn", "Te", "Te", "Te", "Te", "Te", "Zn", "Rh", "Rh", "Rh", "Si", "Rh", "Rh", "Rh", "Si", "Rh", "Si", "Si", "Si", "Si", "Si", "Si", "Si", "Rh", "Rh", "Rh", "Rh", "Rh", "Rh", "Rh", "Rh", "Si", "Si", "Si", "Si", "Si", "Si", "Si", "Si", "Rh", "Rh", "Rh", "Rh", "Rh", "Rh", "Rh", "Rh", "Si", "Si", "Si", "Si", "Si", "Si", "Si", "Si", "Rh", "Rh", "Rh", "Rh", "Rh", "Rh", "Rh", "Rh", "Si", "Si", "Si", "Si"], "cartesian_positions_angstrom": [[-2.053, 11.207, -14.722], [-4.177, 6.834, -14.712], [2.346, 9.003, -14.723], [0.17, 4.694, -14.703], [-0.118, 2.057, -14.798], [2.056, 6.411, -14.724], [-4.464, 4.254, -14.766], [-2.274, 8.561, -14.581], [-6.272, 6.205, -13.437], [-1.836, 4.026, -13.422], [0.387, 8.388, -13.401], [-1.313, 6.553, -13.382], [-4.037, 10.516, -13.338], [-5.902, 8.682, -13.268], [-8.139, 4.338, -13.221], [-3.766, 2.239, -13.168], [0.246, 2.949, -12.607], [-4.18, 5.127, -12.594], [-5.942, 3.411, -12.503], [2.477, 7.344, -12.484], [-1.833, 9.661, -12.478], [-1.532, 1.218, -12.526], [-3.924, 7.51, -12.465], [0.706, 5.464, -12.437], [-2.09, 5.956, -11.151], [-5.99, 6.612, -10.897], [2.357, 8.638, -10.106], [-2.189, 8.446, -10.095], [1.919, 4.592, -9.946], [-6.308, 4.227, -9.884], [-2.177, 3.91, -9.69], [0.13, 8.63, -8.562], [-8.541, 4.321, -8.485], [-4.425, 8.781, -8.526], [-4.251, 4.34, -8.234], [-0.066, 4.308, -8.248], [-0.004, 10.723, -6.871], [-4.334, 6.6, -6.904], [-4.312, 10.842, -6.894], [0.024, 2.096, -6.843], [0.001, 6.549, -6.88], [2.162, 6.486, -5.35], [-2.162, 2.162, -5.35], [-2.162, 6.486, -5.35], [-2.162, 10.809, -5.35], [-6.486, 6.486, -5.35], [2.162, 8.647, -3.822], [-2.162, 4.324, -3.822], [-2.162, 8.647, -3.822], [-6.486, 4.324, -3.822], [-6.486, 8.647, -3.822], [-4.324, 8.647, -2.293], [0.0, 0.0, -2.293], [0.0, 4.324, -2.293], [0.0, 8.647, -2.293], [-4.324, 4.324, -2.293], [-4.324, 10.809, -0.764], [0.0, 2.162, -0.764], [0.0, 6.486, -0.764], [0.0, 10.809, -0.764], [-4.324, 6.486, -0.764], [-2.162, 6.486, 0.764], [-2.162, 10.809, 0.764], [-6.486, 6.486, 0.764], [2.162, 6.486, 0.764], [-2.162, 2.162, 0.764], [-2.162, 8.647, 2.293], [-6.486, 4.324, 2.293], [-6.486, 8.647, 2.293], [2.162, 8.647, 2.293], [-2.162, 4.324, 2.293], [0.0, 4.324, 3.822], [0.0, 8.647, 3.822], [-4.324, 4.324, 3.822], [-4.324, 8.647, 3.822], [-8.647, 4.324, 3.822], [0.0, 6.486, 5.35], [0.0, 10.809, 5.35], [-4.324, 6.486, 5.35], [-4.324, 10.809, 5.35], [0.0, 2.162, 5.35], [-6.489, 6.544, 6.785], [2.139, 6.522, 6.931], [-2.186, 2.084, 6.903], [-2.142, 6.544, 6.914], [-2.142, 10.77, 6.874], [-6.511, 4.394, 8.266], [-6.462, 8.603, 8.371], [-1.922, 8.682, 8.475], [-2.14, 4.279, 8.393], [2.148, 8.649, 8.582], [-4.183, 8.873, 9.727], [0.004, 3.803, 9.883], [-4.33, 4.603, 9.78], [-4.204, 12.81, 9.969], [0.22, 8.588, 10.533], [-4.096, 6.79, 11.401], [-1.19, 11.54, 11.41], [0.106, 5.927, 11.394], [-4.717, 10.709, 11.469], [0.211, 1.878, 11.671], [-1.47, 8.135, 12.618], [-6.266, 7.351, 12.75], [-2.055, 5.495, 12.838], [0.31, 9.89, 12.803], [-3.489, 3.607, 12.914], [-1.366, 1.225, 14.02], [-3.746, 7.782, 13.985], [-6.029, 3.342, 14.032], [-3.556, 10.27, 13.94], [0.583, 5.614, 13.988], [1.066, 8.009, 13.935], [-1.132, 3.657, 14.007], [-5.734, 5.718, 14.125], [-5.982, 8.782, 14.649], [-8.155, 4.288, 14.78], [-1.724, 6.632, 14.903], [-3.847, 2.207, 14.953], [2.988, 7.008, 14.919], [-3.679, 4.928, 15.052], [-1.494, 9.289, 15.036], [0.8, 2.868, 15.061], [-1.838, 2.934, 16.244], [-6.265, 5.044, 16.311], [0.382, 7.287, 16.231], [-4.072, 9.416, 16.265], [2.32, 9.053, 16.236], [-2.13, 11.203, 16.314], [0.139, 4.798, 16.265], [-4.221, 6.958, 16.262], [0.425, 1.866, 17.181], [-3.872, 3.97, 17.197], [2.596, 6.177, 17.153], [-1.672, 8.317, 17.181], [0.218, 9.982, 17.225], [-4.179, 12.186, 17.227], [-1.929, 5.697, 17.194], [-6.241, 7.829, 17.282], [-1.548, 1.174, 18.542], [-5.868, 3.29, 18.533], [0.616, 5.521, 18.533], [-3.637, 7.684, 18.501], [0.872, 8.033, 18.581], [-3.494, 10.194, 18.568], [-1.36, 3.705, 18.579], [-5.672, 5.853, 18.566], [-3.835, 2.236, 19.464], [-8.154, 4.425, 19.439], [-1.629, 6.589, 19.425], [-5.986, 8.775, 19.424], [2.936, 7.029, 19.476], [-1.374, 9.215, 19.516], [0.705, 2.731, 19.486], [-3.567, 4.885, 19.445], [-1.899, 2.935, 20.805], [-6.148, 5.078, 20.772], [0.368, 7.298, 20.823], [-3.986, 9.436, 20.792], [2.295, 9.059, 20.857], [-2.035, 11.187, 20.898], [0.102, 4.725, 20.851], [-4.218, 6.877, 20.787]]}}, {"contact_face": "(100)", "contact_strains_percent": [3.2, 3.2], "area_angstrom2": 93.5, "formula": "Rh56Si54Te40Zn39", "electron_barrier_eV": 1.46, "hole_barrier_eV": 0.5, "interface_energy_J_per_m2": 1.59, "rough_electron_barriers_at_the_semiconductors_upper_and_lower_faces_from_the_field_in_its_middle_eV": [1.84, 1.09], "k_mesh": [4, 4, 1], "largest_force_eV_per_angstrom": 0.061, "relaxation_settled": true, "thickest_mixed_layer_angstrom": 0.5, "contact_atoms": 110, "contact_atoms_over_3.6_angstrom_from_the_semiconductors": 79, "structure_from_the_learned_potential": {"lattice_angstrom": [[4.324, 8.647, 0.0], [-8.647, 4.324, 0.0], [2.861, -0.736, 40.479]], "species": ["Si", "Rh", "Si", "Rh", "Si", "Rh", "Si", "Rh", "Rh", "Si", "Rh", "Rh", "Si", "Rh", "Si", "Zn", "Si", "Rh", "Si", "Rh", "Rh", "Rh", "Si", "Zn", "Zn", "Te", "Te", "Te", "Te", "Te", "Zn", "Zn", "Zn", "Zn", "Zn", "Te", "Te", "Te", "Te", "Te", "Zn", "Zn", "Zn", "Zn", "Zn", "Te", "Te", "Te", "Te", "Te", "Zn", "Zn", "Zn", "Zn", "Zn", "Te", "Te", "Te", "Te", "Te", "Zn", "Zn", "Zn", "Zn", "Zn", "Te", "Te", "Te", "Te", "Te", "Zn", "Zn", "Zn", "Zn", "Zn", "Te", "Te", "Te", "Te", "Te", "Zn", "Zn", "Zn", "Zn", "Zn", "Te", "Te", "Te", "Te", "Te", "Zn", "Zn", "Zn", "Zn", "Te", "Te", "Te", "Te", "Te", "Zn", "Zn", "Rh", "Rh", "Si", "Rh", "Si", "Rh", "Si", "Si", "Si", "Si", "Si", "Si", "Rh", "Rh", "Rh", "Rh", "Rh", "Rh", "Si", "Rh", "Si", "Rh", "Si", "Si", "Si", "Si", "Si", "Si", "Rh", "Rh", "Rh", "Rh", "Rh", "Rh", "Rh", "Rh", "Si", "Si", "Si", "Si", "Si", "Si", "Si", "Si", "Rh", "Rh", "Rh", "Rh", "Rh", "Rh", "Rh", "Rh", "Si", "Si", "Si", "Si", "Si", "Si", "Si", "Si", "Rh", "Rh", "Rh", "Rh", "Rh", "Rh", "Rh", "Rh", "Si", "Si", "Si", "Si", "Si", "Si", "Si", "Si", "Rh", "Rh", "Rh", "Rh", "Rh", "Rh", "Rh", "Rh", "Si", "Si", "Si", "Si"], "cartesian_positions_angstrom": [[0.29, 9.947, -14.432], [-0.087, 3.784, -14.477], [-6.172, 7.888, -14.417], [2.029, 8.092, -14.451], [-3.937, 12.214, -14.368], [-4.441, 6.03, -14.38], [-1.855, 5.707, -14.338], [-2.386, 10.145, -14.362], [-4.641, 3.24, -13.213], [-2.24, 3.136, -13.133], [-0.385, 1.239, -13.118], [1.763, 5.685, -12.986], [-4.378, 9.689, -12.969], [-2.353, 7.667, -12.886], [0.037, 7.426, -12.921], [-6.376, 5.28, -12.682], [0.79, 3.267, -12.337], [1.147, 9.554, -12.261], [3.036, 7.716, -12.251], [-5.436, 7.684, -12.206], [-1.009, 5.012, -12.213], [-3.183, 11.638, -12.188], [-1.298, 9.93, -12.154], [-3.643, 5.579, -12.017], [-1.414, 2.309, -10.881], [-2.176, 8.481, -10.101], [2.187, 4.685, -10.067], [-6.621, 4.364, -10.007], [2.114, 8.634, -9.799], [-2.092, 4.535, -9.736], [-4.331, 8.675, -8.536], [-4.495, 4.265, -8.454], [-0.129, 8.555, -8.43], [-8.593, 4.345, -8.334], [0.164, 4.34, -8.36], [-0.015, 10.762, -6.922], [-4.345, 6.496, -6.952], [-4.317, 10.783, -6.888], [0.01, 2.187, -6.852], [0.013, 6.483, -6.833], [2.162, 6.486, -5.35], [-2.162, 2.162, -5.35], [-2.162, 6.486, -5.35], [-2.162, 10.809, -5.35], [-6.486, 6.486, -5.35], [2.162, 8.647, -3.822], [-2.162, 4.324, -3.822], [-2.162, 8.647, -3.822], [-6.486, 4.324, -3.822], [-6.486, 8.647, -3.822], [-4.324, 8.647, -2.293], [0.0, 0.0, -2.293], [0.0, 4.324, -2.293], [0.0, 8.647, -2.293], [-4.324, 4.324, -2.293], [-4.324, 10.809, -0.764], [0.0, 2.162, -0.764], [0.0, 6.486, -0.764], [0.0, 10.809, -0.764], [-4.324, 6.486, -0.764], [-2.162, 6.486, 0.764], [-2.162, 10.809, 0.764], [-6.486, 6.486, 0.764], [2.162, 6.486, 0.764], [-2.162, 2.162, 0.764], [-2.162, 8.647, 2.293], [-6.486, 4.324, 2.293], [-6.486, 8.647, 2.293], [2.162, 8.647, 2.293], [-2.162, 4.324, 2.293], [0.0, 4.324, 3.822], [0.0, 8.647, 3.822], [-4.324, 4.324, 3.822], [-4.324, 8.647, 3.822], [-8.647, 4.324, 3.822], [0.0, 6.486, 5.35], [0.0, 10.809, 5.35], [-4.324, 6.486, 5.35], [-4.324, 10.809, 5.35], [0.0, 2.162, 5.35], [-6.497, 6.562, 6.922], [2.167, 6.345, 6.907], [-2.149, 2.146, 6.845], [-2.161, 6.64, 6.891], [-2.178, 10.722, 6.877], [-2.154, 4.355, 8.295], [2.299, 8.616, 8.371], [-6.538, 4.282, 8.378], [-2.276, 8.709, 8.521], [-6.364, 8.617, 8.535], [0.05, 8.649, 9.66], [-4.29, 4.116, 9.736], [0.022, 4.39, 9.781], [-8.603, 4.379, 10.062], [-0.34, 6.592, 11.234], [-4.482, 10.584, 11.368], [-3.999, 2.066, 11.392], [-4.885, 5.929, 11.498], [-0.222, 2.359, 11.531], [-2.733, 7.259, 12.184], [-2.046, 11.25, 12.354], [-2.137, 2.761, 13.476], [-3.683, 9.313, 13.685], [2.874, 6.778, 13.666], [0.387, 7.015, 13.76], [-3.537, 4.702, 13.768], [-6.022, 4.882, 13.792], [1.1, 2.405, 13.786], [-1.264, 8.856, 13.938], [-0.845, 4.944, 14.348], [1.427, 9.22, 14.427], [-4.979, 7.167, 14.574], [-2.921, 11.53, 14.66], [-0.264, 0.372, 14.657], [2.085, 4.642, 14.669], [-4.605, 2.445, 14.724], [-2.4, 6.819, 14.755], [-0.164, 3.109, 15.681], [2.111, 7.28, 15.94], [-2.608, 3.18, 15.9], [-4.364, 5.176, 16.015], [-4.686, 9.689, 15.945], [-2.207, 9.503, 16.049], [-6.915, 5.238, 16.012], [-0.392, 7.418, 16.03], [1.014, 4.943, 16.803], [-1.177, 0.628, 16.819], [-3.264, 7.114, 16.963], [-5.37, 2.786, 16.932], [0.492, 9.497, 16.999], [-1.686, 5.205, 17.008], [-3.88, 11.742, 17.011], [-6.141, 7.322, 17.012], [0.39, 6.823, 18.204], [-1.747, 2.528, 18.106], [-4.005, 9.01, 18.184], [-6.114, 4.656, 18.212], [-1.46, 8.916, 18.304], [-3.61, 4.588, 18.302], [2.844, 6.708, 18.277], [0.64, 2.436, 18.282], [1.434, 9.271, 19.169], [-0.758, 4.939, 19.184], [-2.977, 11.437, 19.202], [-5.144, 7.091, 19.176], [-2.295, 6.87, 19.316], [-4.414, 2.531, 19.319], [1.998, 4.685, 19.322], [-0.16, 0.401, 19.319], [2.07, 7.386, 20.455], [-0.125, 3.058, 20.478], [-2.253, 9.57, 20.446], [-4.409, 5.23, 20.46], [-0.374, 7.455, 20.588], [-2.544, 3.138, 20.601], [-4.724, 9.622, 20.577], [-6.879, 5.286, 20.583], [1.05, 4.938, 21.502], [-1.128, 0.625, 21.501], [-3.254, 7.104, 21.494], [-5.411, 2.762, 21.49], [0.424, 9.499, 21.616], [-1.729, 5.19, 21.612], [-3.917, 11.669, 21.602], [-6.073, 7.326, 21.612], [0.397, 6.845, 22.762], [-1.804, 2.52, 22.787], [-3.926, 9.006, 22.737], [-6.103, 4.634, 22.739], [-1.475, 8.929, 22.922], [-3.639, 4.556, 22.878], [2.831, 6.77, 22.901], [0.658, 2.438, 22.876], [1.396, 9.242, 23.816], [-0.738, 4.973, 23.801], [-2.904, 11.386, 23.77], [-5.033, 7.096, 23.747], [-2.319, 6.888, 23.86], [-4.493, 2.508, 23.91], [1.998, 4.723, 23.862], [-0.192, 0.384, 23.863], [2.053, 7.268, 25.113], [-0.067, 3.045, 25.042], [-2.287, 9.447, 25.111], [-4.389, 5.164, 25.026], [-0.39, 7.34, 25.32], [-2.579, 3.27, 25.208], [-4.744, 9.602, 25.234], [-6.876, 5.282, 25.149]]}, "structure_relaxed_in_r2scan": {"lattice_angstrom": [[4.324, 8.647, 0.0], [-8.647, 4.324, 0.0], [2.847, -0.751, 40.357]], "species": ["Si", "Rh", "Si", "Rh", "Si", "Rh", "Si", "Rh", "Rh", "Si", "Rh", "Rh", "Si", "Rh", "Si", "Zn", "Si", "Rh", "Si", "Rh", "Rh", "Rh", "Si", "Zn", "Zn", "Te", "Te", "Te", "Te", "Te", "Zn", "Zn", "Zn", "Zn", "Zn", "Te", "Te", "Te", "Te", "Te", "Zn", "Zn", "Zn", "Zn", "Zn", "Te", "Te", "Te", "Te", "Te", "Zn", "Zn", "Zn", "Zn", "Zn", "Te", "Te", "Te", "Te", "Te", "Zn", "Zn", "Zn", "Zn", "Zn", "Te", "Te", "Te", "Te", "Te", "Zn", "Zn", "Zn", "Zn", "Zn", "Te", "Te", "Te", "Te", "Te", "Zn", "Zn", "Zn", "Zn", "Zn", "Te", "Te", "Te", "Te", "Te", "Zn", "Zn", "Zn", "Zn", "Te", "Te", "Te", "Te", "Te", "Zn", "Zn", "Rh", "Rh", "Si", "Rh", "Si", "Rh", "Si", "Si", "Si", "Si", "Si", "Si", "Rh", "Rh", "Rh", "Rh", "Rh", "Rh", "Si", "Rh", "Si", "Rh", "Si", "Si", "Si", "Si", "Si", "Si", "Rh", "Rh", "Rh", "Rh", "Rh", "Rh", "Rh", "Rh", "Si", "Si", "Si", "Si", "Si", "Si", "Si", "Si", "Rh", "Rh", "Rh", "Rh", "Rh", "Rh", "Rh", "Rh", "Si", "Si", "Si", "Si", "Si", "Si", "Si", "Si", "Rh", "Rh", "Rh", "Rh", "Rh", "Rh", "Rh", "Rh", "Si", "Si", "Si", "Si", "Si", "Si", "Si", "Si", "Rh", "Rh", "Rh", "Rh", "Rh", "Rh", "Rh", "Rh", "Si", "Si", "Si", "Si"], "cartesian_positions_angstrom": [[0.284, 9.937, -14.405], [-0.042, 3.841, -14.463], [-6.164, 7.91, -14.384], [2.084, 8.108, -14.435], [-3.947, 12.207, -14.334], [-4.442, 6.068, -14.349], [-1.842, 5.714, -14.306], [-2.342, 10.183, -14.361], [-4.647, 3.213, -13.178], [-2.246, 3.173, -13.054], [-0.413, 1.251, -13.054], [1.753, 5.712, -12.942], [-4.342, 9.649, -12.96], [-2.407, 7.67, -12.881], [-0.0, 7.436, -12.912], [-6.372, 5.268, -12.666], [0.772, 3.279, -12.312], [1.158, 9.506, -12.244], [3.051, 7.732, -12.212], [-5.444, 7.703, -12.133], [-0.949, 5.046, -12.159], [-3.202, 11.605, -12.147], [-1.286, 9.917, -12.132], [-3.628, 5.509, -12.03], [-1.465, 2.256, -10.819], [-2.178, 8.437, -10.129], [2.169, 4.766, -10.099], [-6.595, 4.329, -9.983], [2.138, 8.586, -9.743], [-2.117, 4.518, -9.743], [-4.345, 8.665, -8.559], [-4.491, 4.262, -8.433], [-0.133, 8.566, -8.415], [-8.572, 4.339, -8.317], [0.154, 4.345, -8.38], [-0.021, 10.762, -6.911], [-4.344, 6.498, -6.952], [-4.316, 10.771, -6.892], [0.011, 2.194, -6.862], [0.012, 6.476, -6.838], [2.162, 6.486, -5.35], [-2.162, 2.162, -5.35], [-2.162, 6.486, -5.35], [-2.162, 10.809, -5.35], [-6.486, 6.486, -5.35], [2.162, 8.647, -3.822], [-2.162, 4.324, -3.822], [-2.162, 8.647, -3.822], [-6.486, 4.324, -3.822], [-6.486, 8.647, -3.822], [-4.324, 8.647, -2.293], [0.0, 0.0, -2.293], [0.0, 4.324, -2.293], [0.0, 8.647, -2.293], [-4.324, 4.324, -2.293], [-4.324, 10.809, -0.764], [0.0, 2.162, -0.764], [0.0, 6.486, -0.764], [0.0, 10.809, -0.764], [-4.324, 6.486, -0.764], [-2.162, 6.486, 0.764], [-2.162, 10.809, 0.764], [-6.486, 6.486, 0.764], [2.162, 6.486, 0.764], [-2.162, 2.162, 0.764], [-2.162, 8.647, 2.293], [-6.486, 4.324, 2.293], [-6.486, 8.647, 2.293], [2.162, 8.647, 2.293], [-2.162, 4.324, 2.293], [0.0, 4.324, 3.822], [0.0, 8.647, 3.822], [-4.324, 4.324, 3.822], [-4.324, 8.647, 3.822], [-8.647, 4.324, 3.822], [0.0, 6.486, 5.35], [0.0, 10.809, 5.35], [-4.324, 6.486, 5.35], [-4.324, 10.809, 5.35], [0.0, 2.162, 5.35], [-6.498, 6.579, 6.926], [2.168, 6.357, 6.914], [-2.146, 2.144, 6.855], [-2.155, 6.653, 6.891], [-2.179, 10.724, 6.881], [-2.132, 4.365, 8.289], [2.336, 8.627, 8.394], [-6.515, 4.29, 8.382], [-2.268, 8.714, 8.518], [-6.34, 8.631, 8.531], [0.07, 8.655, 9.645], [-4.263, 4.133, 9.733], [0.041, 4.437, 9.775], [-8.54, 4.44, 10.101], [-0.317, 6.63, 11.251], [-4.506, 10.63, 11.458], [-3.966, 2.079, 11.388], [-4.842, 5.922, 11.531], [-0.161, 2.43, 11.562], [-2.709, 7.3, 12.15], [-1.996, 11.187, 12.403], [-2.155, 2.75, 13.48], [-3.655, 9.294, 13.706], [2.83, 6.82, 13.706], [0.353, 7.009, 13.818], [-3.541, 4.677, 13.758], [-6.012, 4.873, 13.851], [1.104, 2.389, 13.822], [-1.266, 8.854, 13.97], [-0.919, 4.896, 14.385], [1.416, 9.213, 14.442], [-4.997, 7.144, 14.588], [-2.95, 11.52, 14.644], [-0.321, 0.344, 14.639], [2.079, 4.639, 14.661], [-4.648, 2.45, 14.738], [-2.459, 6.805, 14.733], [-0.161, 3.018, 15.76], [2.061, 7.176, 16.012], [-2.627, 3.152, 15.923], [-4.361, 5.081, 16.053], [-4.707, 9.68, 15.963], [-2.213, 9.414, 16.098], [-6.95, 5.252, 16.025], [-0.444, 7.418, 16.064], [0.994, 4.96, 16.802], [-1.207, 0.642, 16.809], [-3.344, 7.134, 16.937], [-5.467, 2.807, 16.922], [0.578, 9.513, 16.906], [-1.627, 5.228, 16.926], [-3.806, 11.739, 16.946], [-6.058, 7.317, 16.977], [0.308, 6.969, 18.292], [-1.798, 2.632, 18.178], [-4.044, 9.112, 18.25], [-6.162, 4.742, 18.274], [-1.432, 8.886, 18.326], [-3.604, 4.572, 18.312], [2.849, 6.708, 18.283], [0.641, 2.44, 18.258], [1.426, 9.235, 19.142], [-0.741, 4.914, 19.143], [-2.959, 11.395, 19.174], [-5.106, 7.056, 19.151], [-2.454, 6.799, 19.213], [-4.545, 2.469, 19.201], [1.846, 4.651, 19.19], [-0.3, 0.345, 19.185], [2.075, 7.253, 20.513], [-0.108, 2.926, 20.519], [-2.241, 9.444, 20.505], [-4.401, 5.085, 20.53], [-0.46, 7.451, 20.586], [-2.6, 3.131, 20.563], [-4.794, 9.619, 20.556], [-6.958, 5.285, 20.563], [0.997, 4.969, 21.424], [-1.174, 0.651, 21.424], [-3.318, 7.13, 21.425], [-5.451, 2.798, 21.427], [0.521, 9.537, 21.488], [-1.621, 5.229, 21.477], [-3.832, 11.72, 21.482], [-5.973, 7.378, 21.462], [0.337, 6.949, 22.811], [-1.859, 2.629, 22.806], [-3.985, 9.109, 22.769], [-6.164, 4.759, 22.772], [-1.459, 8.905, 22.857], [-3.619, 4.551, 22.842], [2.851, 6.738, 22.842], [0.693, 2.417, 22.823], [1.403, 9.213, 23.716], [-0.759, 4.943, 23.72], [-2.896, 11.373, 23.676], [-5.046, 7.057, 23.647], [-2.45, 6.82, 23.72], [-4.615, 2.456, 23.777], [1.876, 4.662, 23.723], [-0.312, 0.339, 23.741], [2.078, 7.182, 25.092], [-0.054, 2.99, 25.021], [-2.28, 9.358, 25.093], [-4.395, 5.102, 25.033], [-0.443, 7.359, 25.197], [-2.62, 3.241, 25.13], [-4.777, 9.599, 25.125], [-6.936, 5.302, 25.085]]}}], "notes_on_the_results": {"notes": ["the search could add or remove atoms at the chemical potentials given, as if from a reservoir, and the interface energy includes what that gained; had the two crystals been their only source, with pure elements left over, the same cells would give 1.77 J/m², or less if those elements reacted in turn", "the calculated gap is 0.2 to 0.4 eV narrower than the measured one"]}, "run_times": ["structure search with the learned potential PET-MAD, 2 runs (162 to 189 atoms): 1,301 to 1,332 s each on 16 vCPUs (AMD EPYC).", "r²SCAN relaxation in our DFT code, 2 runs (162 to 189 atoms): 450 to 486 s each on 16 vCPUs (AMD EPYC).", "r²SCAN single point in our DFT code (162 atoms): 540 s on 60 vCPUs (Intel Xeon).", "r²SCAN single point in our DFT code (189 atoms): 285 s on 60 vCPUs (Intel Xeon)."]}